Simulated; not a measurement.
{"formula": "Mg2ZnO3", "space_group": "Cc", "property": "relaxed structure and formation energy", "method": {"name": "r²SCAN", "program": "dft", "known_error": "On oxides and halides in our tests, it missed measured formation enthalpies by 0.07 eV per atom and volumes by 1% on average. Its competing phases and elements may have used any of our builds. Put on one zero, their energies agreed within 0.13 meV per atom in nine of ten, but about one magnetic run in fifty ended in another state."}, "notes": ["A learned potential took the relaxation's first steps, and DFT finished it. No distortion of lower symmetry was looked for, except any that an order of spins or orbitals brings, so the crystal may be unstable against one.", "The hull is built from a list of measured and predicted phases of these elements, in the same method. Most of those were relaxed by a learned potential and then loosely by DFT, which in a few left the potential's cell as it was.", "A label such as Mg1 counts that element's sites, in the structure's order.", "The formation energy is relative to hcp Mg, hcp Zn and O₂ molecules.", "The gap in r²SCAN is typically 20 to 30% too narrow, by our tests."], "values": {"formation_energy_eV_per_atom": -2.433, "energy_above_hull_meV_per_atom": 94, "cohesive_energy_eV_per_atom": 4.67, "band_gap_eV": 3.02, "gap_is_direct": false, "least_direct_gap_eV": 3.03, "density_g_per_cm3": 3.79, "volume_Å3_per_atom": 11.82, "magnetic_order": "none", "dimensions_of_bonding": 3, "is_polar": true, "nearest_neighbours_Å": {"Mg–O": 1.97, "Zn–O": 1.98}, "neighbours": {"Mg1": "4 O at 1.97 Å [MgO₄ tetrahedron]", "Mg2": "4 O at 1.97 Å [MgO₄ tetrahedron]", "Zn": "4 O (3 at 1.98 and 1 at 1.99 Å) [ZnO₄ tetrahedron]", "O1": "2 Mg at 1.97 Å and 2 Zn at 1.98 and 1.99 Å", "O2": "3 Mg at 1.97 Å and 1 Zn at 1.98 Å", "O3": "3 Mg at 1.97 Å and 1 Zn at 1.98 Å"}, "shortest_distances_of_other_pairs_Å": {"Mg–Zn": 3.2, "Mg–Mg": 3.21, "Zn–Zn": 3.23}, "lowest_mixture_of_other_formulas": [{"formula": "MgO", "space_group": "Fm-3m", "share_of_atoms": 0.667, "formation_energy_eV_per_atom": -2.973, "structure_is_from": "the Materials Project"}, {"formula": "ZnO", "space_group": "P6_3mc", "share_of_atoms": 0.333, "formation_energy_eV_per_atom": -1.636, "structure_is_from": "the Materials Project"}], "energy_above_that_mixture_meV_per_atom": 94}, "structure": {"cell": {"a": 5.581, "b": 9.655, "c": 5.591, "beta": 109.63}, "sites": [["Mg", "4a", 0, 0.0829, 0], ["Mg", "4a", 0.0025, 0.251, 0.5004], ["Zn", "4a", 0.0031, 0.416, 0.0025], ["O", "4a", 0.3751, 0.0837, 0.1251], ["O", "4a", 0.3763, 0.2515, 0.6271], ["O", "4a", 0.3798, 0.4159, 0.1264]], "relaxed_in": "r²SCAN", "before_relaxation": {"source": "a calculated one from the Alexandria database", "space_group": "Cc", "cell": {"a": 5.656, "b": 9.788, "c": 5.662, "beta": 109.67}, "sites": [["Mg", "4a", 0, 0.0828, 0], ["Mg", "4a", 0.0032, 0.2508, 0.5006], ["Zn", "4a", 0.0035, 0.4157, 0.0026], ["O", "4a", 0.3747, 0.0841, 0.1239], ["O", "4a", 0.3765, 0.2522, 0.6275], ["O", "4a", 0.3813, 0.4158, 0.1266]]}}, "notes_on_the_results": {"notes": ["Through its 4 O, each Mg shares corners with 7 Mg (Mg–O–Mg 109 to 110°) and 5 Zn. Through its 4 O, Zn shares corners with 10 Mg and 2 Zn (Zn–O–Zn 109°).", "Another structure of this formula, one from the Materials Project in space group P-3m1, lies 60 meV per atom below the crystal. That structure has a formation energy of −2.493 eV per atom and 9.4 Å³ per atom, and is listed with 6 atoms in its primitive cell. On its own mesh of k-points, that structure's gap is 3.9 eV in r²SCAN.", "No moments survive from a start with parallel spins.", "The band gap is indirect, from the zone-boundary point k = (0, 1, 0) to Γ. The least direct gap lies at Γ. Here k is in the reciprocal axes of the conventional cell."]}, "run_times": {"relaxation_and_ground_state": ["The learned potential PET-MAD, first guess at the structure, which DFT may not use (12 atoms): 11 s on 4 vCPUs (AMD EPYC).", "r²SCAN single point, 2 runs (12 atoms): 19 s (4×4×4 k-mesh, spin-polarised) and 27 s (256 k-points) on 4 vCPUs (AMD EPYC).", "r²SCAN relaxation (12 atoms, 4×4×4 k-mesh, 4 steps): 13 s on 4 vCPUs (AMD EPYC).", "r²SCAN single point with band energies (12 atoms, 4×4×4 k-mesh, bands at 150 k-points): 14 s on 16 vCPUs (AMD EPYC).", "r²SCAN single point with band energies (12 atoms, 4×4×4 k-mesh, bands at 11 k-points): 10 s on 4 vCPUs (AMD EPYC).", "Together these used 9.1 vCPU-minutes."]}}